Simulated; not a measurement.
{"formula": "NH6AsO4", "space_group": "I-42d", "property": "Seebeck coefficient against doping and temperature", "of": {"carriers": "holes"}, "method": {"name": "Boltzmann equation at a constant relaxation time, on r²SCAN's bands with spin–orbit coupling", "program": "The DFT code and BoltzTraP2 26.3.1", "known_error": "In our only tests with gaps over 1 eV in r²SCAN, on three oxides and TiCoSb, whose gaps reach 2.2 eV, it fell short of all 14 measured coefficients, typically by a third."}, "notes": ["BoltzTraP2 interpolated the bands from 59 k-points that symmetry leaves distinct, and misses further points near the edges by about 2 meV.", "Each mass is that of one parabolic band with as many holes and the same conductivity or Seebeck coefficient.", "The values without an axis are for grains of all orientations side by side.", "While one sign of carrier conducts, the coefficient depends on how the relaxation time changes with energy, and not on its length. The second set of values has scattering in proportion to the density of states, which in doped crystals missed measurements by more, nearly always falling short, and sometimes had the wrong sign.", "Doping only moves the Fermi level in the static crystal's bands, which is crude at 10²¹ per cm³. Phonon drag and polarons are left out, and whether the crystal can be so doped or so heated isn't calculated.", "The remaining notes are on the crystal's structure and ground state.", "The gap in r²SCAN is typically 20 to 30% too narrow, by our tests."], "caution": "Some of these results are doubtful; see the notes after them.", "values": {"net_doping_per_cm3": [1e+18, 1e+19, 1e+20, 1e+21], "seebeck_coefficient_microvolt_per_K": {"300 K": [819, 620, 422, 226], "600 K": [861, 663, 464, 264], "900 K": [884, 686, 487, 288]}, "seebeck_coefficient_with_scattering_by_density_of_states_microvolt_per_K": {"300 K": [772, 574, 377, 192], "600 K": [849, 651, 453, 256], "900 K": [884, 686, 487, 289]}, "seebeck_coefficient_by_axis_microvolt_per_K": {"a": {"300 K": [818, 620, 422, 224], "600 K": [856, 657, 459, 259], "900 K": [878, 680, 481, 281]}, "c": {"300 K": [820, 622, 424, 232], "600 K": [888, 689, 491, 293], "900 K": [912, 714, 515, 316]}}, "conductivity_over_relaxation_time_1e18_per_ohm_m_s": {"300 K": [0.0023, 0.023, 0.23, 2.2], "600 K": [0.0015, 0.015, 0.15, 1.4], "900 K": [0.0011, 0.011, 0.11, 1.0]}, "conductivity_over_relaxation_time_by_axis_1e18_per_ohm_m_s": {"a": {"300 K": [0.003, 0.03, 0.29, 2.8], "600 K": [0.0019, 0.019, 0.18, 1.8], "900 K": [0.0013, 0.013, 0.13, 1.3]}, "c": {"300 K": [0.001, 0.01, 0.099, 0.91], "600 K": [0.00073, 0.0073, 0.073, 0.71], "900 K": [0.00061, 0.0061, 0.061, 0.6]}}, "fermi_level_below_the_valence_band_top_eV": {"300 K": [-0.19, -0.13, -0.07, -0.01], "600 K": [-0.44, -0.32, -0.2, -0.07], "900 K": [-0.69, -0.51, -0.33, -0.15]}, "conductivity_mass_in_electron_masses": {"300 K": [12, 12, 12, 13], "600 K": [19, 19, 19, 20], "900 K": [26, 26, 26, 27]}, "seebeck_mass_in_electron_masses": {"300 K": [12, 12, 12, 12], "600 K": [8.6, 8.6, 8.6, 8.2], "900 K": [6.9, 6.9, 6.9, 6.6]}, "highest_power_factor_over_relaxation_time_1e10_W_per_m_K2_s": {"300 K": 11, "600 K": 9.9, "900 K": 8.7}, "doping_at_that_power_factor_per_cm3": {"300 K": 1e+21, "600 K": 1e+21, "900 K": 1e+21}, "seebeck_coefficient_at_that_power_factor_microvolt_per_K": {"300 K": 226, "600 K": 264, "900 K": 288}, "gap_of_these_bands_eV": 5.07}, "structure": {"cell": {"a": 7.583, "c": 7.798}, "sites": [["N", "4a", 0, 0, 0], ["H", "8d", 0.3451, 0.25, 0.125], ["H", "16e", 0.0194, 0.6104, 0.3245], ["As", "4b", 0, 0, 0.5], ["O", "16e", 0.0916, 0.6604, 0.8718]], "relaxed_in": "r²SCAN", "starting_structure": "a calculated one from the Materials Project"}, "ground_state": {"method": "r²SCAN", "program": "dft", "energy_above_hull_meV_per_atom": 34, "magnetic_order": "none"}, "notes_on_the_results": {"notes": ["The holes are so heavy that they may hop rather than move in bands, which the calculation assumes.", "The bands have a gap of 5.07 eV, against a gap of 5.08 eV without spin–orbit coupling.", "Within 0.3 eV of their top, the valence bands have maxima at a point near k = (0.36, 0.36, 0) (4 valleys, in one spin–orbit branch), at the zone-boundary point k = (0.5, 0.5, 0) (2 valleys, in one spin–orbit branch, 0.01 eV lower), at the zone-boundary point k = (0.5, 0.5, 0) (2 valleys, 0.03 eV lower), at Γ (one valley, 0.12 eV lower) and further off at other points. Here k is in the reciprocal axes of the conventional cell. Valleys with a barrier of under 15 meV between them count as one. Where the coupling parts the spins, a valley that is named for a point may lie beside it.", "The highest power factor is sought among the dopings of 10¹⁷ to 10²¹ per cm³ that give the coefficient the carriers' own sign, and leave the Fermi level within 0.5 eV of the gap. At 300, 600 and 900 K it is still rising at one of those limits.", "The remaining notes are on the crystal's structure and ground state.", "Learned potentials relaxed some other structures of this formula and put them higher, and DFT didn't calculate them, so one may still be lower."]}, "run_times": {"this_property": ["r²SCAN+SOC single point with band energies, 3 runs (24 atoms, 45 k-points): from 11 s (bands at 27 k-points) to 20 s (bands at 16 k-points) on 16 vCPUs, summing to 46 s.", "BoltzTraP2, band interpolation and Boltzmann transport (24 atoms, 26 bands, 59 irreducible k-points): 10 s on 4 vCPUs (AMD EPYC).", "BoltzTraP2, band interpolation and search for valleys (24 atoms, 26 bands, 59 irreducible k-points): 3 s on 4 vCPUs (AMD EPYC).", "Together these used 13 vCPU-minutes."]}}